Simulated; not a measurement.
{"formula": "Ga3Sn5", "space_group": "P4/mmm", "property": "electric field gradients and quadrupole couplings", "method": {"name": "r²SCAN", "program": "dft", "known_error": "In our tests on 74 crystals, 83 quadrupole couplings of various elements lay typically 10% from the measured ones, and within 25% four times in five, though small ones can be far off."}, "notes": ["Spin–orbit coupling is left out, which can move the gradients at and beside Sn. In our tests it moved some heavy elements' by next to nothing, and Bi's in Bi₂Se₃ by over half.", "The remaining notes are on the crystal's structure and ground state.", "r²SCAN puts grey tin, the reference for Sn, about 0.1 eV per atom too far below white tin, the metal (against the real difference in Mehl et al., arXiv:2010.07168). So a metal's formation energy can be about 0.1 eV too high for each Sn atom, as our fit to measured intermetallics also finds, with a wide scatter. That changes its energy above the hull only where elemental Sn is a competing phase."], "caution": "Some of these results are doubtful; see the notes after them.", "structure": {"cell": {"a": 3.9, "c": 12.649}, "sites": [["Ga", "1a", 0, 0, 0], ["Ga", "2h", 0.5, 0.5, 0.3854], ["Sn", "1b", 0, 0, 0.5], ["Sn", "2g", 0, 0, 0.2525], ["Sn", "2h", 0.5, 0.5, 0.1249]], "relaxed_in": "r²SCAN", "starting_structure": "a calculated one from the Alexandria database"}, "values": {"sites": null}, "ground_state": {"method": "r²SCAN", "program": "dft", "energy_above_hull_meV_per_atom": 228, "magnetic_order": "none"}, "notes_on_the_results": {"notes": ["The gradients are for atoms at rest. Vzz is the tensor's principal value of largest size, in 10²¹ V/m², and η its asymmetry. C_Q is the size of eQVzz/h, for ⁶⁹Ga, which has spin 3/2 and Q = +171 mb (Stone, IAEA, INDC(NDS)-0833, 2021). A site's number counts its element's sites in the structure's order. None is given as a value, since a gradient at Ga didn't settle.", "The gradient at Ga1 didn't settle, since its Vzz of about +0.11 changes by 0.08 on a coarser mesh of k-points.", "The gradient at Ga2 didn't settle, since its Vzz of about −0.38 changes by 0.11 on a coarser mesh of k-points.", "Vzz at other sites: Sn1 −0.19, Sn2 +0.05, Sn3 +0.97. Vzz at Sn1 and Sn2 is unsure, since it changes much with the k-points.", "At another element's site that isn't called unsure, a coarser mesh of k-points may change the gradient by up to a quarter, or by 0.04 × 10²¹ V/m² where it is small.", "The remaining notes are on the crystal's structure and ground state.", "The crystal's relaxation moved far from the starting structure.", "Started from a learned potential's guess instead, DFT relaxes the crystal into another form, with space group P4/mmm and 23.76 Å³ per atom, which is 6 meV per atom lower, and which the energy above the hull doesn't count."]}, "run_times": {"this_property": ["r²SCAN single point with electric field gradients (8 atoms, 2,048 k-points): 12 s on 16 vCPUs (AMD EPYC).", "r²SCAN single point with electric field gradients (8 atoms, 972 k-points): 31 s on 4 vCPUs (AMD EPYC).", "Together these used 5.3 vCPU-minutes."]}}